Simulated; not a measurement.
{"film": "amorphous In–Ga oxide (In:Ga = 1:2)", "defect": "one Cl in place of an O", "series": "Cl atoms in place of O in amorphous In–Ga oxide (In:Ga = 1:2), from site to site", "method": "Plane-wave PAW DFT in our DFT code, at the one k-point (¼, ¼, ¼) and at the film's own fixed lattice. r²SCAN found the structures, with the middle of a smooth cutoff at 330 eV in the searches and then at 540 eV. HSE06, DD-PBE0 and HISS are single points at those structures, at 510 eV. DD-PBE0 has 1/ε∞ = 0.284 of exact exchange, by the film's calculated ε∞, and HISS is a double range-separated hybrid. An even number of electrons was relaxed without spin, and then tested for a lower magnetic state in r²SCAN, but not in the hybrids. \"HSE06, relaxed\" is no single point, but has each structure converged again in HSE06. At each charge DFT relaxed starting structures about the site. Where a first round of those gave a form of the wanted sort, with an even number of electrons, a learned potential proposed more. The lowest form of that sort was taken, which needn't be the lowest in the cell. Where hops were searched, it then settled, step by step, into any lower minimum that it reaches with its charge kept, either over less than 0.2 eV or, if that minimum is no hop away, by a way no higher than its lowest hop. The film wasn't annealed about it. At +1 it's the ion Cl⁻ at the chosen O's site, or within 2.5 Å of it. At −1, r²SCAN searched for a form that traps two further electrons on metals, of which one lies within 4.2 Å of that site or of the ion. Where there is none, or the level (+1/−1) lies over the conduction edge, it's a shallow donor as far as this search shows, and any such trap is at most metastable. Its starts had the ion at or beside its site, so that form and level are for an ion that has had no time to diffuse away. Parting into a neutral vacancy and a distant ion is often lower, and is estimated apart, where both were calculated. That adds the vacancy's formation energy to that of the added ion that is its cell's lowest in r²SCAN, with no interaction or barrier. Charge 0 wasn't searched, since all three traps of one electron that we tested gave it to the band in a larger cell. A formation energy has the Fermi level at the same method's conduction edge, counts Cl from ½Cl₂ and O from ½O₂ at rest, and has Kumagai and Oba's correction for a charge's images. A level (q/q′) is the Fermi level at which those charges' lowest forms tie. Unless they say otherwise, levels are counted from the same method's conduction edge in the perfect cell, with its atoms at rest, so a positive one is in the band. The valence edge is that cell's highest filled level, and a level under it means that the holes would rather be in the band. Two charges' forms may lie at different places, and what is calculated from both then includes the energy of that move. The edges are from a 2×2×2 mesh through Γ. Electrons that spread over more than a quarter of the atoms are the band's, and give no value. Atoms' charges and spins, lengths and harmonic wavenumbers are r²SCAN's, the last with all but the defect's own atoms held. A free energy adds the ideal gases, those atoms' modes and an O₂'s spin states, less the chosen O's three modes for each O of the film that those atoms include or replace, and no other change in the film's vibrations or edges. To see whether the glass itself had relaxed, each of r²SCAN's forms was undone and relaxed, which can miss a gain. A form one hop away wasn't, and may include one. It's the end of a hop that was recorded, and others may end lower. In, Ga and Zn count as bonded to O, F or N within 2.65, 2.35 and 2.5 Å, and to Cl within 0.35 more. Two anions are bonded within 2.1 Å, or 2.3 with Cl. A metal's count of O leaves out an added O₂. Its bond to O is broken or made if it passes that length by 0.15 Å on both sides. Coordinates are in Å from the middle of the defect's anions, or from the O that has most of a lone hole, as are a form's distances to the chosen site and to other forms. The film's change leaves out any atom that is added or taken out, with its bonds.", "film's_making": "The film is modelled by 8 cubic, periodic and stoichiometric cells of 180 atoms, with no surface and no hydrogen of their own. A learned potential cooled each from a melt, at 10 K/ps from 1,900 to 700 K, at no pressure. r²SCAN relaxed the cells to zero pressure, though a cube keeps a shear stress of about 1 GPa, and aged them: it put a vacancy (neutral, and +2) or a proton at each O, or a hydride beside each metal atom, relaxed, undid that and relaxed again, and kept any form that was over 0.04 eV lower with no O–O or metal–metal bond. A wider search can still find lower ones. A sputtered or ALD film isn't made so, and its structure may differ.", "known_errors": "At 30 sites of ten such defects in three compositions, r²SCAN's search was repeated with up to twice the starts and other random shakes. Of their 55 forms, 51 kept their energy within 0.05 eV. The other four differed by 0.3 to 0.5 eV (20 to 35% of r²SCAN's mean gap), two each way, so a search can miss a lower form. The two that fell were among the five traps beside F or Cl, so the level (+1/−1) may well be too high, there by 0.15 eV. In cells four times as large, relaxed again in r²SCAN at the lower cutoff and with no new search, 55 formation energies moved by 0.13 eV, and 39 levels by 0.12 (root mean squares; both about 9% of that gap). Those of charged added O, of two holes and of two trapped electrons moved by up to 0.5. At the same structures, 16 r²SCAN levels differed in VASP by 0.04 eV, and 47 formation energies by 0.08 (root mean squares; 3 and 6% of that gap). At 15 sites this defect's formation energy at +1 was higher there, by 0.13 eV (9%) on average, for a reason that we haven't traced. From each method's conduction edge, 27 two-electron levels of added O, and of N, F or Cl in an O's place, lay on average 0.60 eV higher in r²SCAN than in the RPA with G₀W₀'s edge, and 0.42 higher in HSE06 (20 and 14% of G₀W₀'s gap). DD-PBE0's and HISS's differed from the RPA's by 2 and 4% of it (root mean squares).", "lab_check": "No energy or level of this defect in an amorphous film was compared with a measurement, so those and their trends with composition are unchecked. In crystals, the enthalpies of making ZnCl₂, GaCl₃ and InCl₃ from their metals' oxides and Cl₂, with O₂ given off, were compared with measured ones, at 298 K and with r²SCAN's harmonic modes. HSE06's were 0.06 eV off for each Cl (a root mean square; 25% of these small enthalpies), within our bar of 0.2 eV, r²SCAN's 28%, DD-PBE0's 24% and HISS's 9%. HSE06's changes between metals were off by 12% of the measured changes, within our bar of 50%. None has dispersion, which would lower these open crystals, so errors may cancel there. HSE06's gap of amorphous InGaZnO₄ is 21% under measured ones, and DD-PBE0's and HISS's are 8 to 9% over.", "cell": {"atoms": "In24 Ga48 O108", "side_Å": 13.04, "film's_density_g/cm³": 5.82}, "site": "cell 5, site 73 (In2Ga), an O that was chosen at random, apart from its cell's others", "that_O_in_the_perfect_film": {"its_metals_(and_how_many_O_each_has)": "Ga at 1.83 Å (4 O), In at 2.06 Å (5 O), In at 2.15 Å (5 O)", "Bader_charge_e": -1.29, "electron's_potential_energy_over_the_mean_at_O_eV": -0.22, "atoms_within_3.5_Å_of_it_xyz": "O 0.00 0.00 0.00; Ga -0.47 0.14 -1.76; In -1.35 0.40 1.50; In 1.12 -1.82 0.22; O 2.30 -0.49 1.32; O -1.88 -1.15 -1.75; O 0.91 -0.53 -2.69; O -1.41 2.47 0.98; O -1.72 1.45 -2.33; O -0.03 0.48 3.21; O -2.46 -1.60 1.40; In 2.52 2.10 0.26; O 1.89 2.08 -1.80; O -3.20 1.04 -0.35; O 0.41 -3.03 -1.45; Ga 1.83 0.20 2.94"}, "cell's_gap_eV": {"r²SCAN": 1.83, "HSE06": 2.89, "DD-PBE0": 3.92, "HISS": 3.87, "HSE06, relaxed": 2.94}, "calculated_static_permittivity_in_the_correction": 12.8, "charges": [{"charge": "+1", "starting_structures": "25", "it_is": "a chloride ion", "its_anions": [{"atom": "Cl", "its_metals_(and_how_many_O_each_has)": "Ga at 2.41 Å (4 O), In at 2.45 Å (5 O), In at 2.87 Å (5 O)", "Bader_charge_e": -0.63}], "from_the_chosen_site_Å": 0.67, "film's_change": {"furthest_move": "In by 0.83 Å", "move_over_0.5_Å": "1 In, 1 Ga and 1 O", "bonds_broken": "1 Ga–O", "bonds_made": "1 In–O and 2 Ga–O"}, "atoms_within_3.5_Å_xyz": "Cl 0.00 0.00 0.00; Ga -0.81 -0.35 -2.25; In -1.77 -0.20 1.67; O 2.10 -1.29 1.42; In 2.34 1.61 0.39; O 0.78 -1.08 -2.58; O 1.78 1.58 -1.69; O -2.04 -1.62 -1.62; O -1.91 1.99 1.40; O -2.21 0.99 -2.16; O -0.32 -0.25 3.25; Ga -2.59 2.12 -0.43; O 1.89 1.40 2.45; In 1.40 -3.05 0.56; Ga 0.49 2.90 -1.71; Ga 1.60 -0.47 2.99; O -3.44 0.42 -0.06", "its_own_atoms'_wavenumbers_cm⁻¹": [290, 238, 130], "formation_energy_eV": {"r²SCAN": 1.96, "HSE06": 2.29, "DD-PBE0": 2.72, "HISS": 2.88, "HSE06, relaxed": 2.35}, "of_which_the_images'_correction_in_r²SCAN_eV": 0.08, "to_add_for_a_free_energy_eV": {"against": "1 bar of Cl₂ and 0.2 bar of O₂"}}, {"charge": "−1", "starting_structures": "45, of which 19 shared their charge with a band, or had no bond to hold it", "it_is": "a chloride ion, with two electrons trapped near it", "its_anions": [{"atom": "Cl", "its_metals_(and_how_many_O_each_has)": "Ga at 2.26 Å (3 O), In at 2.68 Å (3 O), In at 2.76 Å (6 O)", "Bader_charge_e": -0.66}], "trapped_electrons": {"of_the_highest_filled_level": "In with 3 O has 20% (and gains 0.68 e), In with 4 O has 15% (and gains 0.44 e)", "closest_of_those_metals": "In–In at 2.95 Å, against 3.57 in the perfect film"}, "from_the_chosen_site_Å": 1.18, "film's_change": {"furthest_move": "In by 0.89 Å", "move_over_0.5_Å": "2 In and 3 O", "bonds_broken": "2 In–O and 1 Ga–O", "bonds_made": "1 In–O and 1 Ga–O"}, "atoms_within_3.5_Å_xyz": "Cl 0.00 0.00 0.00; Ga -0.48 -0.94 -2.00; In -1.06 -1.58 1.89; In 2.59 0.88 0.33; O -1.71 1.69 1.46; O 2.07 1.00 -1.78; Ga -2.33 1.73 -0.29; O 2.31 -1.45 1.30; Ga 0.77 2.32 -1.78; O -0.99 2.65 -1.20; O 1.40 2.76 0.23; O -1.76 0.22 -2.59; O -3.17 0.08 -0.40; In 1.08 -3.03 0.47; O 1.01 -1.61 -2.65; O -1.79 -2.22 -1.61; In -0.13 3.00 1.62; O 2.31 0.96 2.43", "its_own_atoms'_wavenumbers_cm⁻¹": [280, 224, 194], "trapped_electrons'_Kohn–Sham_level_from_the_conduction_edge_eV": {"r²SCAN": -0.54, "HSE06": -1.15, "DD-PBE0": -2.05, "HISS": -1.68, "HSE06, relaxed": -1.19}, "formation_energy_eV": {"r²SCAN": 3.16, "HSE06": 3.0, "DD-PBE0": 2.56, "HISS": 2.81, "HSE06, relaxed": 2.96}, "of_which_the_images'_correction_in_r²SCAN_eV": 0.08, "to_add_for_a_free_energy_eV": {"against": "1 bar of Cl₂ and 0.2 bar of O₂", "100 °C": -0.04}}], "between_the_charges'_forms_in_r²SCAN_Å": {"+1 and −1": 0.7}, "levels_from_the_conduction_edge_eV": {"(+1/−1)": {"r²SCAN": 0.6, "HSE06": 0.35, "DD-PBE0": -0.08, "HISS": -0.04, "HSE06, relaxed": 0.31}}, "stablest_of_these_charges_at_the_conduction_edge,_before_any_hop": {"r²SCAN": "+1", "HSE06": "+1", "DD-PBE0": "−1", "HISS": "−1", "HSE06, relaxed": "+1"}, "those_methods_agree_on_it": false, "formation_energy_of_this_site's_bare_vacancy,_before_any_settling_elsewhere,_by_charge_eV": {"+2": {"r²SCAN": 3.23, "HSE06": 3.59, "DD-PBE0": 4.54, "HISS": 4.79, "HSE06, relaxed": 3.67}, "0": {"r²SCAN": 3.34, "HSE06": 3.23, "DD-PBE0": 3.34, "HISS": 3.81, "HSE06, relaxed": 3.24}}, "energy_of_filling_it_from_½Cl₂,_with_electrons_at_the_conduction_edge_eV": {"from charge 0 to +1": {"r²SCAN": -1.38, "HSE06": -0.94, "DD-PBE0": -0.61, "HISS": -0.93, "HSE06, relaxed": -0.89}, "from charge +2 to +1": {"r²SCAN": -1.27, "HSE06": -1.3, "DD-PBE0": -1.82, "HISS": -1.91, "HSE06, relaxed": -1.32}}, "if_it_parts_into_that_vacancy_and_a_distant_ion": {"added_ions_compared_in_this_cell": 1, "formation_energy_of_the_lowest_at_−1_eV": {"r²SCAN": -0.46, "HSE06": -0.35, "DD-PBE0": -0.87, "HISS": -0.96, "HSE06, relaxed": -0.38}, "its_sum_with_the_neutral_vacancy's_eV": {"r²SCAN": 2.88, "HSE06": 2.88, "DD-PBE0": 2.47, "HISS": 2.85, "HSE06, relaxed": 2.86}, "that_sum_over_the_searched_form_at_−1_eV": {"r²SCAN": -0.28, "HSE06": -0.12, "DD-PBE0": -0.09, "HISS": 0.04, "HSE06, relaxed": -0.11}, "level_(+1/−1)_with_that_sum,_from_the_conduction_edge_eV": {"r²SCAN": 0.46, "HSE06": 0.29, "DD-PBE0": -0.13, "HISS": -0.02, "HSE06, relaxed": 0.26}}, "notes": ["At charge −1, in r²SCAN, the highest filled level lies within 0.55 eV of the conduction edge, so in a larger cell the band may take its electrons.", "In r²SCAN, HSE06 and relaxed HSE06 it's a shallow donor here, unless the ion can leave its site behind, and this form at −1 is at most metastable."], "note_on_the_runs": "A run of rough relaxations has up to four, with the time of all and the steps of the longest.", "run_times": ["rough r²SCAN relaxations of a search, in our DFT code, 36 runs (180 atoms): 89 to 1,621 s each on 4 vCPUs (AMD EPYC, Intel Xeon).", "relaxations with a learned potential, and not DFT (180 atoms): 7 s on one shared H100.", "r²SCAN relaxation and single point, in our DFT code, 3 runs (180 atoms): 251 to 431 s each on 8 vCPUs (Intel Xeon).", "single points in HSE06, DD-PBE0, HISS, with the search for lower states, in our DFT code, 3 runs (180 atoms): 40 to 52 s each on one H100.", "HSE06 relaxation and single point, in our DFT code, 3 runs (180 atoms): 23 to 27 s each on one H100.", "r²SCAN force constants by finite differences, in our DFT code, 3 runs (180 atoms): 324 to 551 s each on 8 vCPUs (Intel Xeon).", "the molecule Cl₂ in each method, with its modes, in our DFT code (2 atoms): 572 s on 8 vCPUs (Intel Xeon).", "the molecule O₂ in each method, in our DFT code (2 atoms): 44 s on one H200.", "single points in r²SCAN, HSE06, DD-PBE0, HISS, with the search for lower states, in our DFT code (180 atoms): 138 s on one H100.", "single points in HSE06, with the search for lower states, in our DFT code (180 atoms): 41 s on one H100."]}